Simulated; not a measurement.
{"formula": "Sr3Pd2Ag3", "space_group": "Cmcm", "property": "optical response and colour of a metal", "method": {"name": "r²SCAN", "program": "dft", "known_error": "In our tests on 21 metals, its reflectance near 633 nm missed the measured one by 4 percentage points in the median, but by 19 to 28 in copper, TiN and AuAl₂, and in an earlier test by 38 in VN."}, "notes": ["The spectrum is that of independent particles, without local fields or spin–orbit coupling. The free electrons' damping isn't calculated, but taken as 0.1 eV. The transitions between bands are smeared by 0.1 eV, and their lifetimes, which would smooth peaks and dips, are left out.", "A reflectance is a flat surface's at normal incidence, and the colour is that of its mirror reflection in daylight. They and ε are means over polarisations. The film is free-standing and has that mean ε, and the sunlight is AM1.5G. The sphere is far smaller than the wavelength, and a value for a range is a mean over photon energy.", "r²SCAN puts the filled d bands of Ag too high, so any transitions from them begin too low, in a true metal by some tenths of an eV.", "The lowest plasmon is taken as the first energy at which ε₁ rises through zero with an ε₂ under 2, or under 5 if that zero is sharp. The strongest peak of energy loss can lie far higher. Over 8 eV ε₁ often grazes zero, so the plasmon can be many eV wide, and another zero could have counted. Its energy hasn't been tested against measurement."], "values": {"unscreened_plasma_energy_of_free_electrons_eV": 3.19, "least_unscreened_plasma_energy_over_polarisations_eV": 2.78, "polarisation_of_plasmon_and_onset": "along c", "lowest_plasmon_eV": 8.15, "interband_onset_eV": null, "reflectance_percent": {"450 nm": 46, "550 nm": 52, "633 nm": 55, "650 nm": 55}, "permittivity_at_633_nm": {"ε1": -4.5, "ε2": 12}, "interband_ε2": {"0.5 eV": 63, "0.75 eV": 39, "1 eV": 21, "1.25 eV": 16, "1.5 eV": 16, "2 eV": 12, "3 eV": 6.3, "5 eV": 2.8}, "plasmonic_quality_−ε1/ε2_at_633_nm": 0.37, "colour_CIELAB": {"L*": 77, "a*": 0, "b*": 5, "C*": 5}, "sunlight_absorbed_by_an_opaque_piece_percent": 43, "daylight_through_a_10_nm_film_percent": 39, "width_of_hyperbolic_range_eV": 0.0, "absorption_of_a_small_sphere_in_water_um2_per_um3": {"400 to 700 nm": 30, "700 to 1350 nm": 8.1}, "mean_interband_ε2_from_800_to_2500_nm": 28}, "structure": {"cell": {"a": 4.607, "b": 11.13, "c": 16.101}, "sites": [["Sr", "4c", 0, 0.122, 0.25], ["Sr", "8f", 0, 0.3995, 0.0982], ["Pd", "8f", 0, 0.3024, 0.6078], ["Ag", "4c", 0, 0.8297, 0.25], ["Ag", "8f", 0, 0.1122, 0.0406]], "relaxed_in": "r²SCAN", "starting_structure": "a calculated one from the Alexandria database"}, "ground_state": {"method": "r²SCAN", "program": "dft", "energy_above_hull_meV_per_atom": 48, "magnetic_order": "none"}, "notes_on_the_results": {"notes": ["The free electrons' plasma energy is 3.19 eV (3.0 along a, 2.8 along b and 3.7 along c). The plasmon is given for light polarised along c, where the crystal conducts best. That polarisation's ε₁ first rises through zero at 5.49 eV, but with an ε₂ of 2.1 that is too damped to count as a plasmon. With such a loss a zero counts only if its width is under a fifth of its energy, and this one's width is 2.24 eV. The lowest zero that is sharp, or has little loss, is the plasmon at 8.15 eV. By axis, the lowest plasmons are: 7.74 eV (a zero at 5.48 eV is too damped) along a, 7.57 eV (a zero at 1.30 eV is too damped) along b and none under 8 eV (a zero at 5.49 eV is too damped) along c.", "For light polarised along c, the ε₂ of the transitions between bands is already over 1 at 0.3 eV, the lowest energy that is looked at, so no onset is given. A clear window, in which it stays under 1 just above the plasmon, is looked for only where the plasmon lies under 5 eV.", "At 633 nm, depending on the polarisation, it reflects 60% along a, 54% along b and 51% along c, a contrast of 8 points by the unrounded values.", "Between 0.5 and 5 eV, a small sphere of it in water absorbs with its most prominent peak at 4.38 eV, where its cross-section for each volume is 107 μm² per μm³ and ε is −2.1 + 3.1i for the polarisation that absorbs most. The sphere's plasmon needs ε₁ near −3.5 and a small ε₂.", "From 6.03 eV to 7.18 eV, ε₁ is negative for one polarisation and positive for another, and that is the widest of several such stretches. But to count as hyperbolic it has to be larger in size than ε₂ in both, and no such range is 0.05 eV wide. Within that stretch it comes nearest at 6.70 eV, where ε is 0.29 + 2.5i along a, −0.29 + 2.4i along b and 0.12 + 2.4i along c."]}, "run_times": {"this_property": ["r²SCAN single point with independent-particle optics (16 atoms, 160 k-points, 40-point k-mesh for the optics, 289 bands, k·p interpolation between the k-points): 2.0 min on 16 vCPUs (Intel Xeon)."]}}